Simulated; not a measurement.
{"formula": "CoBe5", "space_group": "F-43m", "property": "optical response and colour of a metal", "method": {"name": "r²SCAN", "program": "dft", "known_error": "In our tests on 21 metals, its reflectance near 633 nm missed the measured one by 4 percentage points in the median, but by 19 to 28 in copper, TiN and AuAl₂, and in an earlier test by 38 in VN."}, "notes": ["The spectrum is that of independent particles, without local fields or spin–orbit coupling. The free electrons' damping isn't calculated, but taken as 0.1 eV. The transitions between bands are smeared by 0.1 eV, and their lifetimes, which would smooth peaks and dips, are left out.", "A reflectance is a flat surface's at normal incidence, and the colour is that of its mirror reflection in daylight. They and ε are means over polarisations. The film is free-standing and has that mean ε, and the sunlight is AM1.5G. The sphere is far smaller than the wavelength, and a value for a range is a mean over photon energy. The dip is the lowest clear local minimum from 390 to 750 nm, and its place is only rough.", "These are the figures of the magnetic order that is given, and can change much with that order. The plasma energy and colour can be far off if the moments are false.", "The lowest plasmon is taken as the first energy at which ε₁ rises through zero with an ε₂ under 2, or under 5 if that zero is sharp. The strongest peak of energy loss can lie far higher. Over 8 eV ε₁ often grazes zero, so the plasmon can be many eV wide, and another zero could have counted. Its energy hasn't been tested against measurement.", "The remaining notes are on the crystal's structure and ground state.", "r²SCAN puts the magnetic metals Cr, Fe and Co too low in energy beside many of their compounds, so one that has been made can seem unstable, most of all where that element is among its competing phases."], "caution": "The crystal's structure or ground state is in some doubt; see the notes after the results.", "values": {"unscreened_plasma_energy_of_free_electrons_eV": 4.96, "lowest_plasmon_eV": 21.07, "interband_onset_eV": null, "reflectance_percent": {"450 nm": 43, "550 nm": 49, "633 nm": 44, "650 nm": 44}, "permittivity_at_633_nm": {"ε1": 9.0, "ε2": 16}, "dip_in_reflectance": {"wavelength_nm": 440, "reflectance_percent": 42}, "interband_ε2": {"0.5 eV": 54, "0.75 eV": 15, "1 eV": 9.8, "1.25 eV": 6.6, "1.5 eV": 11, "2 eV": 16, "3 eV": 17, "5 eV": 9.8}, "colour_CIELAB": {"L*": 74, "a*": -4, "b*": 4, "C*": 6}, "sunlight_absorbed_by_an_opaque_piece_percent": 48, "daylight_through_a_10_nm_film_percent": 25, "absorption_of_a_small_sphere_in_water_um2_per_um3": {"400 to 700 nm": 12, "700 to 1350 nm": 8.8}, "mean_interband_ε2_from_800_to_2500_nm": 16}, "structure": {"cell": {"a": 5.763}, "sites": [["Co", "4a", 0, 0, 0], ["Be", "4c", 0.25, 0.25, 0.25], ["Be", "16e", 0.6257, 0.6257, 0.6257]], "relaxed_in": "r²SCAN", "starting_structure": "a calculated one from the Materials Project"}, "ground_state": {"method": "r²SCAN", "program": "dft", "energy_above_hull_meV_per_atom": 10, "magnetic_order": "ferromagnetic", "kind_of_order_is_decided_in_this_method": false}, "notes_on_the_results": {"notes": ["The mean ε₁ first rises through zero at 1.25 eV, but with an ε₂ of 7.9 that is too damped to count as a plasmon. The lowest zero that is sharp, or has little loss, is the plasmon at 21.07 eV.", "Up to 8 eV, the mean ε₂ of the transitions between bands has local peaks of 56 at 0.4 eV, 19 at 2.2 eV and 18 at 3.3 eV. It is already over 1 at 0.3 eV, the lowest energy that is looked at, so no onset is given. A clear window, in which it stays under 1 just above the plasmon, is looked for only where the plasmon lies under 5 eV.", "Between 0.5 and 5 eV, a small sphere of it in water absorbs with its most prominent peak at 1.20 eV, where its cross-section for each volume is 17 μm² per μm³ and ε is −3.0 + 7.3i. By 5 eV that cross-section has risen further, to 49. The sphere's plasmon needs ε₁ near −3.5 and a small ε₂.", "The remaining notes are on the crystal's structure and ground state.", "The magnetic order is undecided, since the lowest states are too close to rank with confidence. DFT often gives a metal weak moments that the real one lacks, so this one's may not be real."]}, "run_times": {"this_property": ["r²SCAN single point with independent-particle optics (6 atoms, 12×12×12 k-mesh, 24 empty bands, spin-polarised): 62 s on 4 vCPUs (AMD EPYC)."]}}